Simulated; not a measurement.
{"formula": "Ca3Ti2O7", "space_group": "Imm2", "property": "electronic permittivity and Born charges", "method": {"name": "HSE06 perturbation theory, with the ions held, on the structure from r²SCAN", "program": "dft", "known_error": "In our tests of HSE06 on 19 crystals without moments, the electronic permittivity was typically 2% from the measured one, and at worst 35% too low."}, "notes": ["The indices and the reflectance, at normal incidence, hold well below the gap and above the vibrations, and the polarisability is by Clausius and Mossotti's relation. A single permittivity is a mean over directions, and the single index and the reflectance follow from the mean electronic permittivity. The principal indices are listed lowest first, and the birefringence is their spread.", "Tensors have x along a and y in the plane of a and b, and a Born tensor is that of the atom at its site's listed position, with a row for each direction of the field. An element's sites are numbered in the structure's order.", "The structure's stability wasn't tested in HSE06.", "The remaining notes are on the crystal's structure and ground state.", "The gap in r²SCAN is typically 20 to 30% too narrow, by our tests."], "structure": {"cell": {"a": 3.84, "b": 19.425, "c": 3.882}, "sites": [["Ca", "2a", 0, 0, 0], ["Ca", "4d", 0, 0.1851, 0.0416], ["Ti", "4d", 0, 0.3991, 0.0499], ["O", "2b", 0, 0.5, 0.0966], ["O", "4d", 0, 0.0986, 0.5791], ["O", "4d", 0, 0.3004, 0.0902], ["O", "4d", 0, 0.4007, 0.5739]], "relaxed_in": "r²SCAN", "starting_structure": "a calculated one from the Alexandria database"}, "values": {"electronic_permittivity": 4.36, "refractive_index": 2.09, "principal_refractive_indices": [2.075, 2.092, 2.098], "birefringence": 0.023, "reflectance_below_the_gap": 0.124, "electronic_polarisability_Å3_per_formula_unit": 18.3, "electronic_permittivity_tensor": [[4.4, 0, 0], [0, 4.38, 0], [0, 0, 4.31]], "born_charges_e": [{"site": "Ca1", "mean": 2.45, "tensor": [[2.54, 0, 0], [0, 2.32, 0], [0, 0, 2.49]]}, {"site": "Ca2", "mean": 2.47, "tensor": [[2.31, 0, 0], [0, 2.8, 0.1], [0, -0.07, 2.3]]}, {"site": "Ti", "mean": 6.1, "tensor": [[6.46, 0, 0], [0, 5.75, -0.04], [0, -0.03, 6.1]]}, {"site": "O1", "mean": -2.86, "tensor": [[-2.0, 0, 0], [0, -4.73, 0], [0, 0, -1.85]]}, {"site": "O2", "mean": -2.93, "tensor": [[-5.24, 0, 0], [0, -1.68, 0.01], [0, 0.05, -1.86]]}, {"site": "O3", "mean": -2.62, "tensor": [[-1.91, 0, 0], [0, -4.06, 0.13], [0, 0.07, -1.87]]}, {"site": "O4", "mean": -2.82, "tensor": [[-1.88, 0, 0], [0, -1.6, 0.07], [0, 0.02, -4.99]]}]}, "measured": ["Measured on Ca3Ti2O7 (Cmc21): refractive index 2.22 (at 589 nm, in the basal plane).", "Measured on Ca3Ti2O7 (Cmc21): refractive index 2.22 (at 589 nm, greatest principal value, annealed at 1200 C).", "Measured on Ca3Ti2O7 (Cmc21): refractive index 2.22 (at 589 nm, greatest principal value)."], "ground_state": {"method": "r²SCAN", "program": "dft", "energy_above_hull_meV_per_atom": 45, "magnetic_order": "none"}, "notes_on_the_results": {"notes": ["The remaining notes are on the crystal's structure and ground state.", "Another structure of this formula, one from the Materials Project in space group Cmc2_1, lies 35 meV per atom below the crystal."]}, "run_times": {"this_property": ["HSE06 single point (12 atoms, 25 k-points): 11 s on 16 vCPUs (Intel Xeon).", "HSE06 DFPT permittivity and Born charges with their ground state (12 atoms, 25 k-points): 2.3 min on 16 vCPUs (Intel Xeon).", "Together these used 40 vCPU-minutes."]}}